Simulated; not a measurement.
{"subject": "Diffusion of one Nb adatom on W(110)", "series": ["Adatoms on W(110), in which the adatom changes", "Nb adatoms on metals' bcc (110) faces, in which the substrate's metal changes"], "substrate": "The cell has W₆₄ and one adatom, in 10.95 × 10.95 Å at 109°, and is 22.2 Å high. It was cut from the bcc crystal (a = 3.162 Å in r²SCAN+rVV10), with close-packed rows along x, and its lowest 32 atoms are held. The clean slab was relaxed in each semilocal method, also from one random shake, which found nothing lower by over 0.02 eV. No other reconstruction was tried, whatever the real face does.", "method": {"r²SCAN+rVV10": "Plane-wave PAW in the DFT code, with a cutoff of 450 eV (the middle of a smooth one), 3 × 3 k-points centred on Γ, Gaussian smearing of 0.15 eV extrapolated to zero, and a dipole correction. Sites and saddles were run without spin, unless a test of each found a lower magnetic state. Each site and saddle is converged to 0.03 eV/Å on DFT's own forces, and each saddle's DFT curvature along its path is negative or nearly zero, unless a doubt says otherwise. Forces had an SCF tolerance of 1e-6 eV an atom, which is looser than the default. Each energy had the default, and the program's search for lower electronic states.", "PBEsol": "Converged in the same way at its own lattice constant (-0.2%), with a cutoff of 420 eV. Its points began at r²SCAN+rVV10's, and it had no search of its own for other sites or paths.", "RPBE": "Converged in the same way at its own lattice constant (+1.1%), with a cutoff of 420 eV. Its points began at r²SCAN+rVV10's, and it had no search of its own for other sites or paths.", "search": "The learned potential PET-MAD-S v1.6.0 and then PET-OMat-S v1.0.0, corrected to this case's 10 r²SCAN+rVV10 points, proposed the structures. From 6 unlike places it found 1 site and traced 2 paths between sites, and 2 exchanges with one surface atom, of which DFT followed the lowest if it came within about 0.6 eV of the hops. Every energy here is DFT's, but which sites a saddle joins, and the stability of each point in other directions, rest on that corrected potential. An exchange that DFT didn't follow can still end far below the adatom's lowest site.", "left_out": "The energies have no zero-point or thermal part, and no spin–orbit coupling. The cell is neutral, and the surface has no defects but those named."}, "known_errors": ["Against 87 measured barriers on flat faces, mostly of metals, r²SCAN+rVV10's median error is 26% (0.08 eV), more often too high than too low, which misses our mark of 20%. Between cases that share an adatom or a substrate and differ by over 0.1 eV, it has the right order in 169 of 186 pairs, with a mean error of 47% of the mean difference. The measurements have errors too, and those of different laboratories sometimes differ severalfold. On the 67 that all three have, the median errors are 25% in r²SCAN+rVV10, 26% in PBEsol and 19% in RPBE.", "Against 26 measured adsorption energies of metal atoms, nearly all on metals, r²SCAN+rVV10's median error is 26% (0.53 eV; always guessing the measured median gives 15%), and it binds too strongly in 21. That misses our mark of 10%.", "A harder search from other starts, begun on another potential, was made for 24 random cases of this sort. It changed none of 31 barriers by over 0.03 eV, and 2 more had a value in only one of the searches. Rearranged structures are only met by chance, and it met one over 0.1 eV below the usual search's lowest in 1 of those cases. In one its lowest site was 1.6 eV (20%) higher.", "In 15 random cases on flat metals, two more layers with a finer k-mesh and more vacuum changed barriers by a mean of 0.01 eV (2% of their mean size) and at most 0.03 eV, and adsorption energies by a mean of 0.04 eV (1% or less of their mean size) and at most 0.14 eV. In 1 case the larger cell gave no barrier. In one more the two cells' lowest sites were unlike structures, 2.8 eV apart.", "In 11 random cases on flat metals, a wider cell changed barriers by a mean of 0.01 eV (3% of their mean size) and at most 0.07 eV, and adsorption energies by a mean of 0.04 eV (1% of their mean size) and at most 0.11 eV. In one more the two cells' lowest sites were unlike structures, 1.1 eV apart."], "meanings": "An adsorption energy is from the clean slab and the free atom, and is negative where the atom binds. A barrier for hopping is the highest saddle on the lowest route that was found from the adatom's lowest site to a copy of it, less that site's energy. A structure counts as rearranged, and not as a site, if an atom of the slab has left its place, or if the adatom lies over 2 Å below where it would touch the slab from above (by covalent radii).", "energies_eV": {"barrier for hopping, in the easiest direction": {"r²SCAN+rVV10": 0.63, "PBEsol": 0.645, "RPBE": 0.617}, "adsorption energy": {"r²SCAN+rVV10": -6.407, "PBEsol": -7.17, "RPBE": -6.073}}, "agreement_between_methods": ["The barrier for hopping spans 0.028 eV among these 3 methods, or 4% of their mean size.", "The adsorption energy spans 1.097 eV among these 3 methods, or 17% of their mean size.", "They agree on the sign of each energy that more than one of them gives."], "rates_per_second": {"about": "At 25, 100, 250 and 400 °C, for crossing one copy of that saddle from the site that its barrier counts from, by transition-state theory with no tunnelling or recrossing. Every method takes r²SCAN+rVV10's prefactors, which treat the adatom alone, on a held slab, as a quantum harmonic oscillator. The prefactors haven't been checked against measurements, and an error of 0.1 eV in a barrier changes a rate 49-fold at 25 °C and 5.6-fold at 400 °C.", "hopping, in the easiest direction": {"prefactor": "1.7e12, 1.7e12, 1.7e12, 1.7e12 (from vibrations of 1.5, 4.1 and 7.1 THz at the site, and 3.7 and 7.2 THz across the saddle)", "r²SCAN+rVV10": "3.7e1, 5.1e3, 1.4e6, 3.2e7", "PBEsol": "2.1e1, 3.2e3, 1.0e6, 2.5e7", "RPBE": "6.2e1, 7.7e3, 1.9e6, 4.0e7", "fastest_over_slowest": "3, 2.4, 1.9, 1.6"}}, "routes_in_r²SCAN+rVV10": {"barrier for hopping, in the easiest direction": "Routes of this height span the whole plane. On the corrected potential one of them has 1 move, of 2.7 Å, and advances by (2.7, 0.0) Å."}, "sites_and_saddles_in_r²SCAN+rVV10": {"lowest site": {"place": "a long bridge (the lattice's own site)", "nearest_neighbours_A": "2 W at 2.53, 2 W at 2.86", "height_over_the_clean_slab's_outermost_atom_A": 1.93, "most_displaced_atom_of_the_slab": "W, by 0.11 Å", "adatom's_Bader_charge_e": 0.4, "adatom's_Hirshfeld_moment_muB": 0.0, "change_in_the_work_function_eV": -0.66, "atoms_around_the_adatom_A": "Nb 0.00 0.00 0.00; W -0.93 -1.32 -1.95; W 0.93 1.32 -1.95; W -1.79 1.26 -1.84; W 1.79 -1.27 -1.84; W 0.00 0.00 -4.12"}, "saddle of the hop": {"energy_over_the_lowest_site_eV": 0.63, "place": "a short bridge", "nearest_neighbours_A": "2 W at 2.47", "height_over_the_clean_slab's_outermost_atom_A": 1.98, "most_displaced_atom_of_the_slab": "W, by 0.08 Å", "adatom's_Bader_charge_e": 0.44, "adatom's_Hirshfeld_moment_muB": 0.0, "change_in_the_work_function_eV": -0.63, "adatom's_rough_share_of_the_motion_along_the_path": 0.97, "atoms_around_the_adatom_A": "Nb 0.00 0.00 0.00; W 1.43 0.04 -2.01; W -1.43 -0.04 -2.01; W 0.44 2.54 -1.92; W -0.44 -2.54 -1.92; W 2.28 -2.56 -1.94; W -2.28 2.56 -1.94"}}, "clean_surface": {"work_function_eV": {"r²SCAN+rVV10": 4.98, "PBEsol": 4.91, "RPBE": 4.67}, "top_layer's_d_band_centre_from_the_Fermi_level_eV": {"r²SCAN+rVV10": {"W": 0.0}}}, "free_atom": {"moment_muB": {"r²SCAN+rVV10": 5.0, "PBEsol": 5.0, "RPBE": 5.0}, "has_fractional_occupations_in": ["PBEsol"]}, "run_times": ["r²SCAN+rVV10 relaxation of a bulk metal in the DFT code (1 atoms): 9 s on 8 vCPUs (AMD EPYC).", "r²SCAN+rVV10 relaxation of a clean slab (64 atoms): 432 s on 16 vCPUs (AMD EPYC).", "search for sites and paths on the learned potential PET-MAD-S v1.6.0 (65 atoms): 231 s on 8 vCPUs (AMD EPYC).", "r²SCAN+rVV10 single points that steer the search in the DFT code, 2 runs (65 atoms): 232 to 270 s each on 16 vCPUs (AMD EPYC, AMD EPYC 9755).", "search for sites and paths on the learned potential PET-OMat-S v1.0.0, corrected to the DFT points so far, 3 runs (65 atoms): 59 to 224 s each on 8 vCPUs (AMD EPYC, Intel Xeon).", "r²SCAN+rVV10 points that settle a minimum, and its search for lower states, in the DFT code (65 atoms): 855 s on 16 vCPUs (Intel Xeon).", "r²SCAN+rVV10 points that settle a saddle, and its search for lower states, in the DFT code (65 atoms): 541 s on 16 vCPUs (AMD EPYC).", "r²SCAN+rVV10 single point of a clean slab, with the search for lower states, in the DFT code (64 atoms): 322 s on 16 vCPUs (AMD EPYC).", "r²SCAN+rVV10 states of a free atom in the DFT code (1 atoms): 89 s on 8 vCPUs (AMD EPYC).", "r²SCAN+rVV10 single points for the adatom's vibrations in the DFT code, 2 runs (65 atoms): 394 to 411 s each on 16 vCPUs (AMD EPYC 9755).", "PBEsol relaxation of a bulk metal in the DFT code (1 atoms): 8 s on 8 vCPUs (AMD EPYC).", "PBEsol relaxation of a clean slab, 2 runs (64 atoms): 22 to 196 s each on 16 vCPUs (AMD EPYC).", "PBEsol single point of a clean slab, with the search for lower states, in the DFT code (64 atoms): 198 s on 16 vCPUs (AMD EPYC).", "PBEsol states of a free atom in the DFT code (1 atoms): 28 s on 8 vCPUs (AMD EPYC).", "PBEsol points that settle a minimum, and its search for lower states, in the DFT code (65 atoms): 221 s on 16 vCPUs (AMD EPYC).", "PBEsol points that settle a saddle, and its search for lower states, in the DFT code (65 atoms): 350 s on 16 vCPUs (Intel Xeon).", "RPBE relaxation of a bulk metal in the DFT code (1 atoms): 7 s on 8 vCPUs (AMD EPYC).", "RPBE relaxation of a clean slab, 2 runs (64 atoms): 18 to 209 s each on 16 vCPUs (AMD EPYC).", "RPBE single point of a clean slab, with the search for lower states, in the DFT code (64 atoms): 231 s on 16 vCPUs (AMD EPYC).", "RPBE states of a free atom in the DFT code (1 atoms): 17 s on 8 vCPUs (AMD EPYC).", "RPBE points that settle a minimum, and its search for lower states, in the DFT code (65 atoms): 316 s on 16 vCPUs (Intel Xeon).", "RPBE points that settle a saddle, and its search for lower states, in the DFT code (65 atoms): 353 s on 16 vCPUs (Intel Xeon)."]}